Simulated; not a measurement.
{"formula": "InAl3Sb4", "space_group": "P-43m", "property": "barrier to an ion's migration", "of": {"ion": "Al", "charge": 3, "mechanism": "interstitial", "path": "the easiest"}, "method": {"name": "r²SCAN+rVV10 in a supercell, on paths from nudged elastic bands in the learned potential PET-MAD", "program": "The DFT code, with UPET 0.3.1 and ASE 3.30 for the paths", "known_error": "For insulators' own interstitials we have compared only four barriers with measurements, and plain r²SCAN was 0.2 to 0.4 eV too low for F in three fluorites, and 0.06 for Ag in AgBr."}, "notes": ["The values leave out spin–orbit coupling.", "The remaining notes are on the crystal's structure and ground state.", "Without spin–orbit coupling, a narrow gap in r²SCAN+rVV10 of a compound of Sb, Te, Hg or Tl can be too wide as well as too narrow.", "With spin–orbit coupling a gap in r²SCAN+rVV10 is usually too narrow, so it needn't be nearer the real one than the gap without."], "caution": "Some of these results are doubtful; see the notes after them.", "values": {"barrier_eV": null}, "structure": {"cell": {"a": 6.245}, "sites": [["In", "1a", 0, 0, 0], ["Al", "3c", 0, 0.5, 0.5], ["Sb", "4e", 0.2582, 0.2582, 0.2582]], "relaxed_in": "r²SCAN+rVV10", "starting_structure": "an ordered model of a disordered alloy, made by putting other elements into a structure from the Materials Project or the Crystallography Open Database and relaxing it with the learned potential PET-OMat"}, "ground_state": {"method": "r²SCAN+rVV10", "program": "dft", "energy_above_hull_meV_per_atom": 6, "magnetic_order": "none"}, "notes_on_the_results": {"notes": ["No barrier is given, since with the charge of Al as a simple ion, the supercell of one of the interstitial's forms has an empty level that is no higher than the top of the crystal's valence band, so the interstitial wouldn't keep that charge in r²SCAN+rVV10.", "The search ran in the learned potential PET-MAD, in a supercell of 64 atoms that repeats every 12.5 Å, with the crystal's lattice held. The interstitial is made by adding Al³⁺, against a uniform background charge. A real interstitial may take a lower charge than that.", "As the potential relaxes it in this supercell, without DFT, the interstitial can rest in several forms. Form A is at (0.50, 0.50, 0.50), with 4 Sb at 2.71 Å and 6 Al at 3.19 Å. Form B, which is 0.06 eV higher, is at (0.25, 0.25, 0.75), with 3 Al at 2.78 Å and 1 In at 2.91 Å. Form C, which is 0.16 eV higher, is at (0.00, 0.00, 0.50), with 4 Sb at 2.77 Å, 4 Al at 3.18 Å and 2 In at 3.26 Å. In r²SCAN+rVV10, form A is the lowest, and form B is 0.56 eV higher.", "Energies are counted from the interstitial's lowest form, and the potential's values, in the same supercell, are in brackets. Those, and the lengths of the hops, come from structures that the potential relaxed and DFT didn't. The interstitial's hop calculated in r²SCAN+rVV10 is one from form C to form B, of 2.69 Å along ⟨111⟩, with its saddle at 0.72 eV (0.82).", "The potential's own energies, on structures that it relaxed and DFT didn't, give 0.82 eV in this supercell. Taken as they stand, DFT's give a path in all three directions at 0.72 eV. That figure fails a check, so it may be far off, and doesn't count as a value.", "In the supercell the potential has 0.82 eV for the saddle that limits its own easiest path, and on the same structures, with no atom moved, a second potential, PET-OMat, has 0.71 eV."]}, "run_times": {"this_property": ["The learned potential PET-MAD, relaxations and nudged elastic bands for an interstitial's hops (65 atoms, at least 4 paths, minima and saddles relaxed again with 257 atoms): 3.6 min on 16 vCPUs (AMD EPYC).", "The learned potential PET-MAD, finite-difference Hessian to precondition DFT's steps, 3 runs (65 atoms): 61 s each on 4 vCPUs (AMD EPYC), summing to 3.0 min.", "r²SCAN+rVV10 single point, 8 runs (65 atoms, 1 k-point, charged cell): 9 to 14 s each on 16 vCPUs (AMD EPYC), summing to 98 s.", "Together these used 96 vCPU-minutes."]}}